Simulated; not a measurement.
{"formula": "KLiPu2O4", "space_group": "Cmcm", "property": "Bader charges", "method": {"name": "r²SCAN+U (U = 1 eV on Pu), with Bader's analysis of the density", "program": "our DFT code", "known_error": "In our tests on over 100 crystals, our DFT code's and VASP's mean charges of an element differed by 0.01 e in the median, and by about 0.3 e at most, in perchlorates, where our DFT code's match a calculation with all the electrons."}, "notes": ["A Bader charge is not an oxidation state: in a salt it's usually smaller, and in an alloy it also counts how the atoms share the space.", "Our own script averages the atoms' charges, and gives any maximum of the density on a bond between two like atoms of a non-metal or metalloid to those atoms.", "The values leave out spin–orbit coupling.", "The remaining notes are on the crystal's structure and ground state.", "With spin–orbit coupling a gap in r²SCAN+U is usually too narrow, so it needn't be nearer the real one than the gap without.", "r²SCAN+U can choose the wrong magnetic order, or give one to a crystal that really has none."], "caution": "The crystal's structure or ground state is in some doubt; see the notes after the results.", "values": {"mean_charges_e": {"K": 0.83, "Li": 0.88, "Pu": 1.99, "O": -1.42}, "mean_basin_volumes_Å3": {"K": 20.0, "Li": 2.9, "Pu": 19.0, "O": 16.1}}, "structure": {"cell": {"a": 3.58, "b": 11.907, "c": 11.753}, "sites": [["K", "4c", 0, 0.0989, 0.25], ["Li", "4c", 0, 0.8211, 0.25], ["Pu", "8f", 0, 0.3693, 0.0568], ["O", "4a", 0, 0, 0], ["O", "4c", 0, 0.4061, 0.25], ["O", "8f", 0, 0.2499, 0.6045]], "relaxed_in": "r²SCAN+U (U = 1 eV on Pu)", "starting_structure": "a calculated one from the Alexandria database"}, "ground_state": {"method": "r²SCAN+U", "program": "our DFT code", "energy_above_hull_meV_per_atom": 10, "magnetic_order": "ferromagnetic"}, "notes_on_the_results": {"notes": ["The remaining notes are on the crystal's structure and ground state.", "The ground state's moments on plutonium are the spins alone, without the orbital moments that spin–orbit coupling brings. The real moments on plutonium, and their order, may be quite different, or they may vanish.", "An order of the f orbitals shifts atoms by up to 0.04 Å, which is averaged out in the structure that is given."]}, "run_times": {"this_property": ["Our DFT code, r²SCAN+U single point with Bader charges (16 atoms, 160 k-points, spin-polarised): 75 s on 16 vCPUs (AMD EPYC)."]}}